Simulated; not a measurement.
{"material": "amorphous SiO₂/largely crystalline HfO₂ with an oxide layer of Li, at 10.9×10¹⁴ cations/cm²", "family": "thinner and thicker dipole layers between amorphous silica and largely crystalline hafnia", "design": {"dopant": "Li", "codopant": null, "share": 50, "cations": 12}, "added_cations_1e14_per_cm2": {"Li": 10.88}, "method": "Learned potentials made this structure. NEP89 quenched the two films, and PET-MAD relaxed them, and then, with every mass set to 25 u, melted the middle of the stack at 5000 K, held it at 3200 K for 4.5 ps, cooled it to 1400 K in 9 ps and then to 100 K, and relaxed it. r²SCAN at 500 eV (PAW, Γ point, dipole correction) then relaxed it for up to 12 steps, towards 0.12 eV/Å. Atoms tagged 0 stayed where the potentials put them, and those tagged 2 moved as one body. The undoped stacks' and crystalline oxides' values were calculated beforehand in the DFT code, with the same PAW files. A threshold shift is the vacuum step of a blank, which is the same stack with a layer of HfO₂, less this stack's. The blank's layer has as many cations as this one. What HSE06 adds to the blank is taken from a blank with eight. No cell was tested for whether bonds still join the silica to the hafnia.", "check_against_measurements": "At this dose the method failed its check. With La, Al and Y, mean shifts from the blank were 0.37 V off, where predicting no shift gives 0.29, though the three came out in the measured order. From the stack with no layer, which wasn't the check's zero, they were 0.20 V off. The measured values were interpolated or scaled from other doses, and the other elements and quantities are unchecked at this one. No measured shift was compared for Li.", "limits": "There is no silicon channel, gate metal or fixed charge, and the layer was put at the interface by hand. The potentials have no explicit long-range electrostatics. PET-MAD's energies favour large dipoles more than r²SCAN's do, so it probably exaggerates differences between layers. The slab's free faces can set its gap. The melt's height is fixed by an assumed volume for each oxide, which the added thickness mostly repeats.", "note": "This is one small glass. Its step scatters from glass to glass by 0.6 to 1.2 V, depending on the layer, so only the mean of many is a prediction. A state's shares are as the DFT code divides it among the atoms, and another division would give other shares.", "zero_of_the_shifts": "The blank only adds HfO₂ to HfO₂, which should shift nothing, yet its vacuum step lies 0.41 ± 0.05 V from that of the stack with no layer, for an unknown cause. So the zero of these shifts is unsure by about that much, and those from the blank were mostly more negative than the measured ones.", "threshold_shift_of_all_cells_V": {"mean": -1.073, "standard_error": 0.085, "cells": 125, "mean_from_the_stack_with_no_layer": -0.671}, "r2SCAN": {"vacuum_step_hafnia_less_silica_eV": -1.831, "slab_gap_eV": 3.812, "highest_filled_state_shares": {"Si": 0.03, "O": 0.93, "Hf": 0.01, "Li": 0.03}, "lowest_empty_state_shares": {"Si": 0.0, "O": 0.39, "Hf": 0.61, "Li": 0.01}, "threshold_shift_V": 0.168, "largest_force_left_eV_per_angstrom": 0.073, "dopants": {"Li": {"effective_coordination_number": 3.14, "oxygen_bond_angstrom": 1.938, "share_of_its_oxygens_on_Si": 0.63, "share_of_its_oxygens_on_Hf": 0.56}}, "Si_O_Si_bridges": 38, "oxygens_on_one_Si": 20, "O_O_bonds": 0}, "structure_from_the_learned_potentials": {"cell_angstrom": [10.5, 10.5, 28.0], "elements": "Si O O Si O O O O O O O O O O Si O O O O Si O Si O Si O O O Si O O Si O Si Si O O O O O Si O O Si Si Si Si Si O O O O O O Si Si O O O Si Si Si Si O O O O O O Si Si O O O O O Hf O O Hf Hf O O O Hf Hf O Hf O Hf O O Hf O O O O O O O O O O Hf Hf O Hf O Hf Hf Hf O O Hf O O O O O O O O Hf O O O O O O Hf O O Hf O Hf Hf O Hf O Hf Hf Hf O O O Li O Li Li O Li Li Li Li Li Li O Li O O O Li Li", "tags": "011000001100101101111111010100100110011011101011111001101100001100000110122221121212221222111222221221211121111121112211121121211222111122212122111111111111111111", "positions_angstrom": [[5.218, 5.362, 7.998], [1.591, 4.452, 9.886], [8.079, 3.864, 9.21], [4.324, 3.213, 6.109], [1.137, 1.319, 5.924], [6.629, 0.207, 6.127], [0.399, 10.289, 8.079], [4.559, 6.758, 7.439], [2.474, 2.071, 10.186], [1.308, 0.199, 11.466], [2.836, 3.386, 5.467], [2.194, 7.564, 6.655], [1.398, 6.306, 11.74], [7.838, 1.337, 8.244], [1.384, 2.908, 9.333], [7.643, 6.714, 9.034], [4.456, 1.588, 6.238], [8.76, 9.154, 9.357], [3.599, 4.783, 11.644], [0.38, 9.427, 14.364], [5.218, 5.279, 9.58], [4.623, 9.655, 9.406], [3.946, 10.381, 10.683], [8.57, 0.465, 15.645], [0.028, 6.51, 5.506], [0.663, 8.265, 10.056], [10.154, 7.907, 7.66], [0.937, 4.079, 13.934], [5.563, 3.87, 5.233], [4.366, 4.037, 7.531], [2.732, 0.88, 11.313], [4.326, 9.26, 6.286], [7.028, 4.199, 5.934], [8.698, 5.394, 8.997], [1.138, 2.762, 14.85], [3.38, 8.829, 8.651], [7.637, 2.713, 6.143], [5.987, 8.743, 9.718], [5.542, 8.67, 16.065], [1.472, 2.885, 6.203], [5.841, 3.645, 11.73], [7.822, 7.968, 11.427], [6.969, 7.016, 12.471], [0.607, 7.782, 6.336], [2.001, 4.879, 11.426], [0.201, 0.11, 6.457], [7.532, 8.169, 9.785], [5.698, 6.352, 11.787], [1.335, 3.727, 12.391], [8.541, 9.659, 16.708], [1.787, 1.229, 16.705], [1.792, 2.91, 7.795], [9.182, 0.542, 6.146], [5.162, 4.944, 11.16], [8.604, 2.31, 9.396], [9.522, 5.233, 7.556], [8.38, 1.714, 10.856], [3.33, 1.463, 12.73], [10.381, 8.952, 8.892], [7.81, 1.194, 6.642], [5.103, 0.162, 6.679], [3.623, 8.076, 7.225], [9.615, 5.7, 10.275], [10.316, 2.395, 9.402], [5.194, 0.178, 8.287], [0.514, 9.245, 5.622], [6.644, 5.122, 7.23], [0.252, 3.848, 5.73], [9.777, 5.136, 5.969], [5.905, 7.466, 15.043], [9.462, 10.338, 14.382], [8.309, 4.967, 5.247], [0.45, 9.67, 18.946], [5.46, 8.435, 20.943], [5.462, 5.716, 20.758], [1.964, 6.97, 22.34], [1.963, 5.717, 20.758], [7.313, 4.677, 19.039], [9.139, 5.517, 18.552], [5.458, 1.715, 22.332], [8.545, 7.421, 18.135], [3.709, 0.422, 22.696], [0.46, 8.575, 15.764], [7.21, 9.553, 21.228], [0.211, 4.308, 21.246], [1.958, 3.19, 20.95], [2.808, 1.388, 14.803], [7.207, 2.862, 22.766], [8.957, 1.715, 22.334], [8.96, 3.193, 20.953], [1.725, 10.28, 14.291], [5.189, 0.665, 18.703], [9.357, 1.644, 16.402], [7.21, 8.117, 22.762], [1.954, 0.466, 20.745], [8.964, 5.721, 20.764], [8.957, 0.468, 20.745], [1.962, 8.437, 20.942], [9.894, 4.525, 13.903], [0.208, 2.862, 22.767], [5.459, 0.464, 20.744], [2.048, 4.11, 17.096], [3.71, 4.305, 21.238], [1.985, 0.64, 18.632], [0.227, 4.449, 19.121], [5.474, 5.34, 18.567], [3.712, 8.118, 22.761], [1.974, 5.532, 18.55], [5.811, 2.38, 15.857], [0.398, 2.784, 16.945], [7.021, 3.704, 14.885], [3.997, 3.243, 14.767], [5.461, 6.969, 22.341], [3.217, 6.429, 17.256], [6.5, 8.064, 13.634], [0.448, 6.807, 18.186], [7.207, 0.42, 22.701], [3.714, 5.673, 22.713], [4.364, 0.956, 15.979], [1.868, 5.304, 14.478], [9.354, 4.611, 16.746], [3.711, 9.553, 21.224], [5.641, 7.226, 18.326], [3.59, 1.807, 18.928], [7.211, 5.674, 22.718], [4.718, 6.421, 14.781], [8.961, 8.44, 20.95], [0.414, 1.914, 18.717], [10.19, 8.534, 17.551], [5.461, 3.189, 20.947], [0.218, 5.674, 22.722], [1.957, 1.715, 22.333], [3.71, 4.597, 19.208], [6.948, 8.475, 17.514], [8.267, 5.086, 15.0], [5.043, 4.257, 16.908], [0.212, 9.555, 21.226], [0.206, 0.42, 22.702], [8.963, 6.972, 22.347], [3.537, 5.084, 15.667], [7.21, 4.307, 21.244], [6.804, 9.784, 18.968], [3.708, 2.863, 22.762], [0.215, 8.118, 22.76], [9.188, 1.322, 19.093], [7.206, 6.732, 15.79], [1.36, 8.907, 11.61], [10.24, 1.159, 11.144], [3.665, 9.712, 18.873], [4.02, 8.126, 17.608], [3.602, 3.236, 17.883], [1.222, 6.854, 13.506], [10.175, 7.249, 11.412], [0.825, 6.356, 9.703], [6.973, 2.304, 11.794], [6.291, 1.953, 17.734], [9.231, 4.897, 11.996], [7.123, 0.924, 15.165], [7.993, 5.963, 13.109], [0.108, 8.412, 13.132], [8.701, 9.149, 12.956], [4.254, 3.142, 12.772]]}, "structure_after_r2SCAN": {"cell_angstrom": [10.5, 10.5, 28.0], "elements": "Si O O Si O O O O O O O O O O Si O O O O Si O Si O Si O O O Si O O Si O Si Si O O O O O Si O O Si Si Si Si Si O O O O O O Si Si O O O Si Si Si Si O O O O O O Si Si O O O O O Hf O O Hf Hf O O O Hf Hf O Hf O Hf O O Hf O O O O O O O O O O Hf Hf O Hf O Hf Hf Hf O O Hf O O O O O O O O Hf O O O O O O Hf O O Hf O Hf Hf O Hf O Hf Hf Hf O O O Li O Li Li O Li Li Li Li Li Li O Li O O O Li Li", "tags": "011000001100101101111111010100100110011011101011111001101100001100000110122221121212221222111222221221211121111121112211121121211222111122212122111111111111111111", "positions_angstrom": [[5.218, 5.362, 7.998], [1.616, 4.425, 9.864], [8.086, 3.86, 9.219], [4.324, 3.213, 6.109], [1.137, 1.319, 5.924], [6.629, 0.207, 6.127], [0.399, 10.289, 8.079], [4.559, 6.758, 7.439], [2.456, 2.02, 10.165], [1.276, 0.142, 11.435], [2.836, 3.386, 5.467], [2.194, 7.564, 6.655], [1.47, 6.256, 11.722], [7.838, 1.337, 8.244], [1.381, 2.887, 9.323], [7.655, 6.698, 9.047], [4.456, 1.588, 6.238], [8.765, 9.149, 9.375], [3.616, 4.674, 11.646], [0.403, 9.268, 14.301], [5.205, 5.254, 9.573], [4.632, 9.64, 9.393], [3.941, 10.349, 10.672], [8.552, 0.237, 15.595], [0.028, 6.51, 5.506], [0.673, 8.231, 10.033], [10.154, 7.907, 7.66], [0.848, 3.904, 13.862], [5.563, 3.87, 5.233], [4.366, 4.037, 7.531], [2.702, 0.819, 11.275], [4.326, 9.26, 6.286], [7.028, 4.199, 5.934], [8.712, 5.383, 8.996], [1.055, 2.573, 14.765], [3.38, 8.829, 8.651], [7.637, 2.713, 6.143], [5.994, 8.731, 9.705], [5.422, 8.449, 16.032], [1.472, 2.885, 6.203], [5.869, 3.581, 11.687], [7.799, 7.962, 11.432], [6.951, 6.974, 12.445], [0.607, 7.782, 6.336], [2.023, 4.809, 11.41], [0.201, 0.11, 6.457], [7.536, 8.157, 9.782], [5.697, 6.29, 11.754], [1.319, 3.636, 12.324], [8.512, 9.384, 16.588], [1.73, 1.046, 16.619], [1.792, 2.91, 7.795], [9.182, 0.542, 6.146], [5.167, 4.878, 11.14], [8.603, 2.303, 9.394], [9.522, 5.233, 7.556], [8.398, 1.694, 10.855], [3.294, 1.375, 12.699], [10.381, 8.952, 8.892], [7.81, 1.194, 6.642], [5.103, 0.162, 6.679], [3.623, 8.076, 7.225], [9.642, 5.677, 10.268], [10.314, 2.388, 9.398], [5.194, 0.178, 8.287], [0.514, 9.245, 5.622], [6.644, 5.122, 7.23], [0.252, 3.848, 5.73], [9.777, 5.136, 5.969], [5.781, 7.281, 14.962], [9.509, 10.207, 14.337], [8.309, 4.967, 5.247], [0.389, 9.376, 18.809], [5.409, 8.114, 20.796], [5.41, 5.395, 20.612], [1.912, 6.649, 22.194], [1.911, 5.396, 20.612], [7.262, 4.394, 18.902], [9.079, 5.24, 18.417], [5.407, 1.394, 22.185], [8.503, 7.126, 17.97], [3.657, 0.101, 22.55], [0.476, 8.353, 15.663], [7.158, 9.231, 21.082], [0.159, 3.986, 21.1], [1.906, 2.869, 20.803], [2.763, 1.243, 14.749], [7.156, 2.541, 22.62], [8.906, 1.394, 22.188], [8.909, 2.872, 20.807], [1.775, 10.079, 14.236], [5.137, 0.389, 18.528], [9.291, 1.388, 16.447], [7.158, 7.795, 22.616], [1.902, 0.145, 20.599], [8.913, 5.4, 20.618], [8.906, 0.147, 20.599], [1.911, 8.116, 20.796], [9.793, 4.3, 13.777], [0.156, 2.54, 22.621], [5.407, 0.143, 20.598], [2.027, 3.854, 16.974], [3.659, 3.984, 21.092], [1.945, 0.356, 18.507], [0.172, 4.12, 18.926], [5.423, 5.073, 18.456], [3.66, 7.797, 22.615], [1.937, 5.256, 18.429], [5.804, 2.17, 15.796], [0.331, 2.574, 16.941], [6.959, 3.488, 14.73], [3.96, 3.054, 14.678], [5.41, 6.647, 22.195], [3.2, 6.174, 17.189], [6.39, 7.962, 13.611], [0.395, 6.519, 18.084], [7.156, 0.099, 22.555], [3.662, 5.352, 22.567], [4.318, 0.8, 15.99], [1.758, 5.127, 14.453], [9.27, 4.382, 16.602], [3.66, 9.232, 21.078], [5.625, 6.956, 18.248], [3.552, 1.519, 18.838], [7.16, 5.352, 22.572], [4.592, 6.246, 14.673], [8.91, 8.118, 20.804], [0.378, 1.615, 18.666], [10.152, 8.238, 17.422], [5.409, 2.868, 20.801], [0.167, 5.353, 22.575], [1.906, 1.394, 22.187], [3.663, 4.292, 19.074], [6.903, 8.189, 17.395], [8.181, 4.887, 14.875], [5.015, 4.008, 16.791], [0.161, 9.234, 21.08], [0.154, 0.099, 22.556], [8.912, 6.651, 22.2], [3.475, 4.858, 15.565], [7.158, 3.986, 21.097], [6.77, 9.512, 18.836], [3.657, 2.541, 22.616], [0.164, 7.797, 22.614], [9.131, 0.89, 18.85], [7.076, 6.51, 15.689], [1.41, 8.841, 11.571], [10.257, 1.176, 11.109], [3.604, 9.42, 18.731], [3.99, 7.884, 17.485], [3.555, 2.94, 17.75], [1.303, 6.756, 13.489], [10.25, 7.158, 11.408], [0.871, 6.326, 9.674], [6.987, 2.229, 11.816], [6.286, 1.72, 17.669], [9.146, 4.793, 11.907], [7.114, 0.71, 15.096], [7.98, 5.909, 13.062], [0.126, 8.303, 13.036], [8.863, 9.163, 12.696], [4.272, 3.025, 12.713]]}, "run_times": ["melt and quench of 2 cells with the learned potential PET-MAD, 64 runs (162 atoms): 2,382 to 5,534 s each on 4 vCPUs (AMD EPYC, Intel Xeon).", "r²SCAN relaxation, 125 runs (162 atoms): 84 to 815 s each on 16 vCPUs (AMD EPYC, Intel Xeon).", "HSE06 single point, 4 runs (162 atoms): 413 to 590 s each on 16 vCPUs (AMD EPYC)."]}